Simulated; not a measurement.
{"formula": "ScTi2B6", "space_group": "P6/mmm", "property": "optical response and colour of a metal", "method": {"name": "r²SCAN", "program": "dft", "known_error": "In our tests on 21 metals, its reflectance near 633 nm missed the measured one by 4 percentage points in the median, but by 19 to 28 in copper, TiN and AuAl₂, and in an earlier test by 38 in VN."}, "notes": ["The spectrum is that of independent particles, without local fields or spin–orbit coupling. The free electrons' damping isn't calculated, but taken as 0.1 eV. The transitions between bands are smeared by 0.1 eV, and their lifetimes, which would smooth peaks and dips, are left out.", "A reflectance is a flat surface's at normal incidence, and the colour is that of its mirror reflection in daylight. They and ε are means over polarisations. The film is free-standing and has that mean ε, and the sunlight is AM1.5G. The sphere is far smaller than the wavelength, and a value for a range is a mean over photon energy.", "The lowest plasmon is taken as the first energy at which ε₁ rises through zero with an ε₂ under 2, or under 5 if that zero is sharp. The strongest peak of energy loss can lie far higher. Over 8 eV ε₁ often grazes zero, so the plasmon can be many eV wide, and another zero could have counted. Its energy hasn't been tested against measurement."], "structure": {"cell": {"a": 5.302, "c": 3.322}, "sites": [["Sc", "1a", 0, 0, 0], ["Ti", "2c", "1/3", "2/3", 0], ["B", "6k", 0.3365, 0, 0.5]], "relaxed_in": "r²SCAN", "starting_structure": "a calculated one from the Alexandria database"}, "values": {"unscreened_plasma_energy_of_free_electrons_eV": 5.01, "least_unscreened_plasma_energy_over_polarisations_eV": 4.73, "polarisation_of_plasmon_and_onset": "none, as they are those of the mean ε", "lowest_plasmon_eV": 21.89, "interband_onset_eV": null, "reflectance_percent": {"450 nm": 48, "550 nm": 53, "633 nm": 49, "650 nm": 49}, "permittivity_at_633_nm": {"ε1": 8.0, "ε2": 20}, "interband_ε2": {"0.5 eV": 6.5, "0.75 eV": 7.7, "1 eV": 11, "1.25 eV": 17, "1.5 eV": 19, "2 eV": 20, "3 eV": 15, "5 eV": 9.3}, "colour_CIELAB": {"L*": 77, "a*": -3, "b*": 3, "C*": 4}, "sunlight_absorbed_by_an_opaque_piece_percent": 48, "daylight_through_a_10_nm_film_percent": 22, "width_of_hyperbolic_range_eV": 0.0, "absorption_of_a_small_sphere_in_water_um2_per_um3": {"400 to 700 nm": 14, "700 to 1350 nm": 6.2}, "mean_interband_ε2_from_800_to_2500_nm": 12}, "ground_state": {"method": "r²SCAN", "program": "dft", "energy_above_hull_meV_per_atom": 13, "magnetic_order": "none"}, "notes_on_the_results": {"notes": ["The free electrons' plasma energy is 5.01 eV (5.1 across c and 4.7 along c). The mean ε₁ first rises through zero at 0.97 eV, but with an ε₂ of 13 that is too damped to count as a plasmon. The lowest zero that is sharp, or has little loss, is the plasmon at 21.89 eV.", "Up to 8 eV, the mean ε₂ of the transitions between bands has a local peak of 22 at 2.2 eV. It is already over 1 at 0.3 eV, the lowest energy that is looked at, so no onset is given. A clear window, in which it stays under 1 just above the plasmon, is looked for only where the plasmon lies under 5 eV.", "Between 0.5 and 5 eV, a small sphere of it in water absorbs with its most prominent peak at 0.92 eV, where its cross-section for each volume is 7.9 μm² per μm³ and ε is −0.99 + 10i for the polarisation that absorbs most. By 5 eV that cross-section has risen further, to 41. The sphere's plasmon needs ε₁ near −3.5 and a small ε₂.", "From 6.55 eV to 8 eV, the highest that is looked at, ε₁ is negative for one polarisation and positive for another, and that is the widest of several such stretches. But to count as hyperbolic it has to be larger in size than ε₂ in both, and no such range is 0.05 eV wide. Within that stretch it comes nearest at 7.03 eV, where ε is 1.3 + 7.1i across c and −1.7 + 9.2i along c."]}, "run_times": {"this_property": ["r²SCAN single point with independent-particle optics (9 atoms, 832 k-points, 71 bands, k·p interpolation between the k-points): 31 s on 4 vCPUs (AMD EPYC)."]}}